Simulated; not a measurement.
{"formula": "Ag2AuZn8", "space_group": "C2/m", "property": "orbital make-up of the electronic states", "method": {"name": "r²SCAN, with Löwdin's projections of the states", "program": "our DFT code", "known_error": "In our tests on 61 crystals, our DFT code and VASP agreed within 0.05 eV on a centre and 1 point on a share nine times in ten, but another choice of orbitals often changes a share by 10 to 60% of itself, and typically moves a centre by 0.1 eV, or by 0.3 for an early metal's d and 0.7 for a metal's p."}, "notes": ["Our DFT code projects the states on free atoms' orbitals, made orthogonal by Löwdin's method, and our own script averages over energy, so counts and shares are approximate.", "A shell's centre is the mean energy of the middle 80% of its filled states, over all its element's atoms, and its marks are the means around their 10% and 90% points. Its count includes its share of the bonds, so a formally empty shell has one too.", "In our tests against measurement (in arXiv:1505.05245 and arXiv:2007.11150), r²SCAN put the d states of Zn and Cd 1.6 to 3.2 eV too high.", "Energies are from the Fermi level, and states are counted down to −12 eV, or −17 for Zn 3d. A shell may have gaps between its marks, so its centre is a mean and needn't be a level. Weight in a distant band can pull a mark far out, and the centre too.", "Densities of states are of both spins, and are converged to about 5%, except beside narrow peaks and in dips. Those at the Fermi level are averaged over about 0.1 eV, so beside a steep edge they take in its tail.", "These states are calculated without spin–orbit coupling, which would split Au 5d."], "caution": "Some of these results are doubtful; see the notes after them.", "structure": {"cell": {"a": 6.466, "b": 12.181, "c": 4.906, "beta": 113.35}, "sites": [["Ag", "4g", 0, 0.3023, 0], ["Au", "2c", 0, 0, 0.5], ["Zn", "4h", 0, 0.2192, 0.5], ["Zn", "4i", 0.4349, 0, 0.7271], ["Zn", "8j", 0.2146, 0.1134, 0.2239]], "relaxed_in": "r²SCAN", "starting_structure": "a calculated one from the Alexandria database"}, "values": {"filled_shells": {"Ag 4d": {"electrons_per_atom": 9.9, "centre_eV": -5.3, "lower_mark_eV": -6.7, "upper_mark_eV": -4.5}, "Au 5d": {"electrons_per_atom": 9.8, "centre_eV": -5.07, "lower_mark_eV": -7.0, "upper_mark_eV": -3.9}, "Zn 3d": {"electrons_per_atom": 10.0, "centre_eV": -7.72, "lower_mark_eV": -8.3, "upper_mark_eV": -7.0}}, "states_at_the_fermi_level_per_eV_per_atom": 0.24, "mean_states_per_eV_per_atom_in_ranges_from_the_fermi_level": {"−1.5 to 0 eV": 0.29, "−0.3 to 0 eV": 0.26, "0 to 0.3 eV": 0.24, "0 to 1.5 eV": 0.22}, "shares_at_the_fermi_level_percent": {"Ag 4d": 3, "Au 5d": 1, "Zn 3d": 1, "the rest": 94}, "states_at_the_fermi_level_per_eV_per_atom_of_its_element": {"Ag 4d": 0.036, "Au 5d": 0.04, "Zn 3d": 0.005}}, "ground_state": {"method": "r²SCAN", "program": "our DFT code", "energy_above_hull_meV_per_atom": 102, "magnetic_order": "none"}, "notes_on_the_results": {"notes": ["Within 1.5 eV of the Fermi level the density of states, per eV and atom and averaged over about 0.1 eV, is highest (0.33) at −1.05 eV. Within 1.5 eV of the Fermi level it is lowest (0.18) at +0.90 eV.", "The rest of the states lies in shells that aren't named, such as most elements' outer s, or in no orbital, as between the atoms. At the Fermi level it is so large that the named shells are a poor description. Most metals' empty p shells aren't projected on, so their neighbours' counts and shares take in part of that weight."]}, "run_times": {"this_property": ["Our DFT code, r²SCAN single point with density of states (11 atoms, 8×8×8 k-mesh, 15×15×15 k-mesh for the density of states): 42 s on 16 vCPUs (AMD EPYC)."]}}